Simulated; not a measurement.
{"formula": "AgMnF6", "space_group": "P-1", "property": "phonon spectrum", "method": {"name": "harmonic phonons by finite displacements in r²SCAN+U", "program": "The DFT code for the forces and phonopy 4.13 for the dynamical matrices, with our own scripts for the force constants, their interpolation and the sums", "known_error": "In our tests of r²SCAN on magnetic insulators, mostly with a U, the highest optical frequency at Γ, without any longitudinal shift, was typically 1% from the measured one and at worst 35% (17 crystals), and the entropy, which lacks the spins' part, up to 22% too low (4). Those tests had phonopy's usual interpolation, and not this one, which hasn't been tested against measurement. It's least sure for the softest sound waves, which it can make too stiff or too soft, and so for the displacements, above all in layers, chains or molecules."}, "notes": ["The force constants are from frozen waves at 8 distinct wavevectors, on a superlattice that is at least 9 Å across. 2 further waves were calculated apart, and the interpolation doesn't use them.", "The LO–TO splitting is from Born charges and ε∞ found by perturbation theory with PBEsol+U, on the crystal as relaxed in PBEsol+U, with a U of 5 eV on Ag and 3.9 eV on Mn, so the longitudinal modes and the highest frequency are less sure than the rest.", "The optical frequencies at Γ are without the shift of the longitudinal modes.", "On a superlattice under 10 Å across the displacements may be off by 5% or more, since it has few of the long waves on which they rest.", "The sums over the modes are given whether or not the crystal survives to each temperature, and leave out anharmonicity, thermal expansion and the spins' part.", "The forces are those of its calculated ferrimagnetic order at 0 K.", "An instability between the calculated wavevectors could be missed, as could a weak one to a uniform strain.", "The Debye temperature is that of a Debye spectrum with the same mean frequency, and can lie far from the usual one, which rests on the sound waves.", "Wavevectors q are in the reciprocal axes of the conventional cell.", "The remaining notes are on the crystal's structure and ground state.", "r²SCAN+U can choose the wrong magnetic order, or give one to a crystal that really has none."], "caution": "The crystal's structure or ground state is in some doubt; see the notes after the results.", "structure": {"cell": {"a": 4.91, "b": 5.148, "c": 5.296, "alpha": 65.93, "beta": 89.32, "gamma": 59.11}, "sites": [["Ag", "1a", 0, 0, 0], ["Mn", "1f", 0.5, 0, 0.5], ["F", "2i", 0.1194, 0.1549, 0.2704], ["F", "2i", 0.2668, 0.1631, 0.7313], ["F", "2i", 0.4484, 0.4024, 0.2884]], "relaxed_in": "r²SCAN+U (U = 1.7 eV on Mn)", "starting_structure": "a calculated one, made by putting other elements into a structure from the Materials Project or the Crystallography Open Database and relaxing it with the learned potential PET-OMat"}, "values": {"has_imaginary_modes": false, "highest_frequency_cm-1": 716, "optical_frequencies_at_gamma_cm-1": [103, 125, 129, 156, 168, 203, 207, 232, 289, 297, 313, 316, 318, 379, 399, 449, 518, 544, 547, 603, 639], "highest_longitudinal_frequency_at_gamma_cm-1": 716, "frequencies_at_zone_boundary_cm-1": {"q = (0, 1/2, 0)": [36, 47, 86, 87, 105, 125, 167, 179, 180, 212, 242, 277, 296, 309, 318, 321, 378, 405, 449, 546, 547, 556, 596, 678], "q = (1/2, 1/2, 0)": [61, 69, 79, 92, 94, 121, 145, 178, 203, 231, 236, 253, 275, 312, 330, 349, 357, 376, 501, 507, 520, 596, 606, 694], "q = (0, 0, 1/2)": [64, 74, 78, 84, 108, 128, 140, 175, 208, 216, 223, 287, 289, 309, 340, 340, 358, 358, 502, 504, 523, 598, 604, 696], "q = (1/2, 0, 1/2)": [64, 77, 88, 104, 120, 134, 147, 150, 173, 220, 240, 266, 292, 303, 317, 334, 390, 405, 502, 536, 550, 567, 592, 658], "q = (0, 1/2, 1/2)": [65, 77, 78, 97, 109, 129, 132, 172, 207, 219, 222, 276, 287, 310, 332, 339, 363, 365, 504, 508, 525, 600, 605, 673], "q = (1/2, 1/2, 1/2)": [65, 79, 85, 87, 124, 126, 154, 164, 172, 224, 238, 260, 290, 312, 321, 326, 390, 402, 494, 542, 552, 566, 594, 655], "q = (1/2, 0, 0)": [75, 75, 92, 97, 100, 124, 143, 187, 204, 225, 228, 248, 275, 308, 335, 340, 359, 383, 502, 506, 534, 603, 613, 659]}, "dispersion_cm-1": {"(ζ, 0, 0)": {"ζ = 0": [0, 0, 0, 103, 129, 135, 156, 178, 203, 207, 237, 289, 299, 313, 318, 318, 381, 399, 449, 518, 546, 603, 622, 660], "ζ = 1/8*": [18, 28, 32, 103, 126, 135, 160, 171, 207, 208, 236, 285, 290, 312, 320, 326, 376, 397, 455, 520, 543, 604, 620, 660], "ζ = 1/4*": [38, 54, 61, 103, 118, 134, 153, 174, 207, 215, 234, 269, 283, 311, 328, 333, 367, 392, 469, 526, 535, 604, 617, 659], "ζ = 3/8*": [58, 73, 83, 101, 106, 129, 145, 183, 205, 222, 231, 254, 277, 309, 335, 336, 361, 386, 486, 520, 533, 604, 614, 659], "ζ = 1/2": [75, 75, 92, 97, 100, 124, 143, 187, 204, 225, 228, 248, 275, 308, 335, 340, 359, 383, 502, 506, 534, 603, 613, 659]}, "(0, ζ, 0)": {"ζ = 0": [0, 0, 0, 103, 129, 146, 159, 169, 203, 208, 232, 289, 299, 313, 317, 318, 379, 402, 449, 518, 544, 551, 603, 711], "ζ = 1/8*": [10, 14, 41, 101, 124, 144, 160, 170, 200, 208, 233, 287, 297, 311, 317, 320, 379, 402, 448, 522, 545, 551, 603, 707], "ζ = 1/4*": [22, 28, 73, 100, 112, 133, 163, 174, 195, 208, 236, 284, 295, 309, 318, 320, 378, 403, 448, 532, 546, 552, 601, 696], "ζ = 3/8*": [32, 41, 82, 98, 113, 117, 166, 178, 186, 210, 240, 280, 295, 309, 318, 321, 378, 405, 449, 541, 548, 555, 598, 684], "ζ = 1/2": [36, 47, 86, 87, 105, 125, 167, 179, 180, 212, 242, 277, 296, 309, 318, 321, 378, 405, 449, 546, 547, 556, 596, 678]}, "(0, 0, ζ)": {"ζ = 0": [0, 0, 0, 103, 128, 129, 168, 173, 203, 207, 232, 289, 304, 313, 316, 318, 382, 399, 449, 518, 545, 595, 603, 692], "ζ = 1/8*": [18, 21, 36, 103, 124, 126, 167, 169, 203, 213, 231, 288, 301, 313, 317, 321, 380, 393, 456, 518, 542, 596, 603, 692], "ζ = 1/4*": [37, 40, 68, 101, 111, 125, 157, 170, 205, 220, 227, 288, 296, 312, 323, 328, 373, 379, 470, 520, 532, 596, 604, 694], "ζ = 3/8*": [53, 61, 85, 96, 100, 126, 146, 173, 208, 219, 223, 287, 291, 310, 332, 336, 364, 365, 486, 518, 522, 598, 604, 696], "ζ = 1/2": [64, 74, 78, 84, 108, 128, 140, 175, 208, 216, 223, 287, 289, 309, 340, 340, 358, 358, 502, 504, 523, 598, 604, 696]}}, "density_of_states": {"bin_width_cm-1": 40, "percent_of_modes": [1, 9, 10, 9, 6, 11, 4, 10, 8, 6, 0, 2, 5, 6, 4, 4, 3, 1]}, "mean_frequency_cm-1": 300, "mean_frequency_by_element_cm-1": {"Ag": 141, "Mn": 372, "F": 314}, "debye_temperature_of_the_mean_frequency_K": 575, "widest_gap_cm-1": 43, "branch_groups": [{"branches": 18, "range_cm-1": [0, 405], "kinetic_energy_percent": {"F": 74, "Ag": 17}}, {"branches": 6, "range_cm-1": [448, 716], "kinetic_energy_percent": {"F": 78, "Mn": 22}}], "zero_point_energy_meV_per_atom": 55.7, "vibrational_free_energy_meV_per_atom": {"50 K": 55, "100 K": 53, "200 K": 40, "298 K": 19, "600 K": -83, "1000 K": -275}, "vibrational_entropy_J_per_K_mol_atoms": {"50 K": 2.5, "100 K": 7.4, "200 K": 16.7, "298 K": 24.2, "600 K": 39.7, "1000 K": 52.0}, "isochoric_heat_capacity_J_per_K_mol_atoms": {"50 K": 4.5, "100 K": 9.9, "200 K": 17.0, "298 K": 20.4, "600 K": 23.6, "1000 K": 24.4}, "isochoric_specific_heat_at_298_K_J_per_g_K": 0.588, "mean_on_site_force_constant_N_per_m": {"Ag": 187, "Mn": 603, "F": 144}, "rms_displacement_along_one_axis_at_298_K_Å": {"Ag": 0.115, "Mn": 0.107, "F": 0.141}, "rms_displacement_along_one_axis_at_0_K_Å": {"Ag": 0.041, "Mn": 0.041, "F": 0.067}, "rms_displacement_by_axis_at_298_K_Å": {"Ag": {"a": 0.115, "b": 0.12, "c": 0.107}, "Mn": {"a": 0.106, "b": 0.115, "c": 0.099}, "F": {"a": 0.138, "b": 0.143, "c": 0.139}}}, "ground_state": {"method": "r²SCAN+U", "program": "dft", "energy_above_hull_meV_per_atom": 0, "magnetic_order": "ferrimagnetic"}, "notes_on_the_results": {"notes": ["For the interpolation, each force constant, apart from the dipoles' part, which is summed by Ewald's method, is shared among its pair's periodic images, with weights that fall as the seventh power of their distance, and the shares are then adjusted to meet Born and Huang's conditions of rotational invariance and zero stress. That leaves the modes at the superlattice's own wavevectors as they were calculated.", "Calculated apart, the lowest mode is 21 cm⁻¹ at q = (0, 1/5, 0), where the interpolation gives 17, and 21 cm⁻¹ at q = (1/6, 1/6, 1/6), where the interpolation gives 18.", "The zone's boundary is listed only where a wave doubles the cell. The softest mode there has 44% of its kinetic energy on Ag, 37% on F and 20% on Mn, and moves the atoms mostly along a.", "The dispersion's lines are in the reciprocal axes of the conventional cell, and run from Γ up to the wave that doubles the primitive cell. A point with * is interpolated, which is least sure for the lowest branches, and can make a real mode imaginary, or an imaginary one real. At ζ = 0 the longitudinal modes have their shift for that direction. On a superlattice under 10 Å across, a low mode with * can be off by half or more, as one was in our test of HfVGe.", "The remaining notes are on the crystal's structure and ground state.", "The crystal has moments on Ag, which has no U, and in our tests on such compounds the gap in r²SCAN+U was typically a third of HSE06's."]}, "run_times": {"this_property": ["r²SCAN+U single point, 150 runs (spin-polarised): from 19 s (8 atoms, 560 k-points) to 3.2 min (48 atoms, 96 k-points) on 16 vCPUs (AMD EPYC), summing to 2.4 h.", "PBEsol+U single point, 4 runs (8 atoms, spin-polarised): from 7 s (48 k-points, light settings) to 10 s (100 k-points) on 4 vCPUs, summing to 34 s.", "PBEsol+U single point (8 atoms, 392 k-points, spin-polarised): 10 s on 16 vCPUs (AMD EPYC).", "PBEsol+U search for the lowest filling of the orbitals, 2 runs (8 atoms, 3×3×3 k-mesh, spin-polarised, light settings): 4 to 11 s each on 4 vCPUs.", "PBEsol+U relaxation (8 atoms, 100 k-points, spin-polarised, 7 steps): 13 s on 16 vCPUs (AMD EPYC).", "PBEsol+U single point with band energies, 2 runs (8 atoms, 392 k-points, spin-polarised): 13 s (bands at 29 k-points) and 16 s (bands at 316 k-points) on 16 vCPUs (AMD EPYC).", "PBEsol+U DFPT permittivity and Born charges with their ground state (8 atoms, 240 k-points, further k-points of its own for the field's response, spin-polarised): 40 s on 16 vCPUs (AMD EPYC).", "phonopy, phonon spectrum and thermal properties from given force constants (8 atoms): 5 s on 4 vCPUs (AMD EPYC).", "phonopy, phonon spectrum and thermal properties from given force constants (8 atoms): 41 s on 1 vCPU (Intel Xeon).", "phonopy, phonon density of states from given force constants (8 atoms): 18 s on 1 vCPU (Intel Xeon).", "phonopy, phonon dispersion from given force constants (8 atoms): 1 s on 1 vCPU (Intel Xeon).", "Together these used 39 vCPU-hours."]}}